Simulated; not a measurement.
{"formula": "NiSb2", "space_group": "Pnnm", "property": "Raman spectrum", "method": {"name": "harmonic modes at Γ, from force constants by perturbation theory in r²SCAN", "program": "The DFT code, with our own scripts for the modes and their symmetries", "known_error": "In our tests on 8 metals, half of 23 measured Raman lines were met within 2.1%, but three were 13 to 15% off."}, "notes": ["The lines' areas aren't calculated.", "The k-points can move a metal's low modes far: in our tests a denser mesh raised one by half in one metal, and made a large imaginary one real in another.", "The values leave out spin–orbit coupling."], "caution": "Some of these results are doubtful; see the notes after them.", "structure": {"cell": {"a": 5.164, "b": 6.31, "c": 3.891}, "sites": [["Ni", "2a", 0, 0, 0], ["Sb", "4g", 0.2209, 0.3598, 0]], "relaxed_in": "r²SCAN", "starting_structure": "a measured one from the Crystallography Open Database"}, "values": {"lines_allowed_by_symmetry": 6, "strongest_line_cm-1": null, "strongest_line_percent_of_area": null, "strongest_line_efficiency_1e-9_per_cm_per_sr": null, "total_efficiency_1e-9_per_cm_per_sr": null, "lines": [{"frequency_cm-1": 95, "symmetry": "B2g", "kinetic_energy_and_motion": "Sb 100%"}, {"frequency_cm-1": 113, "symmetry": "B3g", "kinetic_energy_and_motion": "Sb 100%"}, {"frequency_cm-1": 137, "symmetry": "Ag", "kinetic_energy_and_motion": "Sb 100%"}, {"frequency_cm-1": 152, "symmetry": "Ag", "kinetic_energy_and_motion": "Sb 100%"}, {"frequency_cm-1": 161, "symmetry": "B1g", "kinetic_energy_and_motion": "Sb 100%"}, {"frequency_cm-1": 166, "symmetry": "B1g", "kinetic_energy_and_motion": "Sb 100%"}], "optical_modes_by_where_symmetry_allows_them": {"Raman": "2Ag + 2B1g + B2g + B3g", "infrared": "B1u + 3B2u + 3B3u", "neither Raman nor infrared": "2Au"}}, "ground_state": {"method": "r²SCAN", "program": "dft", "energy_above_hull_meV_per_atom": 0, "magnetic_order": "none"}, "notes_on_the_results": {"notes": ["In r²SCAN the crystal has no gap, so any laser would be in resonance.", "A separate calculation of its harmonic spectrum, by frozen waves, found no imaginary mode at its own wavevectors."]}, "run_times": {"this_property": ["r²SCAN DFPT Γ-point phonons with their ground state (6 atoms, 704 k-points): 8.0 min on 16 vCPUs (AMD EPYC)."]}}